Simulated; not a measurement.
{"formula": "KMn(CO3)(PO4)", "space_group": "P2_1", "property": "band gap", "method": {"name": "HSE06, without phonons or spin–orbit coupling", "program": "dft", "known_error": "In our tests on 44 magnetic insulators of 3d metals, HSE06 missed the measured gap, mostly an edge of absorption, by 0.7 eV on average, and was usually too wide."}, "notes": ["Whether the gap is direct is judged in the zone of the magnetic cell, which is twice as large as the crystal's primitive cell and folds its bands.", "Excitations within a partly filled d shell can absorb light far below this gap.", "The remaining notes are on the crystal's structure and ground state.", "r²SCAN+U can choose the wrong magnetic order, or give one to a crystal that really has none."], "values": {"band_gap_eV": 3.48, "gap_type": "indirect, but nearly direct", "least_direct_gap_eV": 3.49, "sizes_of_the_largest_moments_within_atomic_spheres_μB": {"Mn": 2.71}}, "structure": {"cell": {"a": 4.973, "b": 6.112, "c": 9.445, "beta": 99.17}, "sites": [["K", "2a", 0.0991, 0, 0.1689], ["Mn", "2a", 0.273, 0.9664, 0.6553], ["C", "2a", 0.4625, 0.9663, 0.9007], ["P", "2a", 0.3048, 0.4654, 0.563], ["O", "2a", 0.0996, 0.4647, 0.4259], ["O", "2a", 0.1994, 0.9648, 0.851], ["O", "2a", 0.2703, 0.2727, 0.6632], ["O", "2a", 0.2719, 0.6595, 0.6625], ["O", "2a", 0.3993, 0.4652, 0.2072], ["O", "2a", 0.4055, 0.9661, 0.4763], ["O", "2a", 0.4372, 0.4682, 0.9724]], "relaxed_in": "r²SCAN+U (U = 1.7 eV on Mn)", "starting_structure": "a calculated one from the Alexandria database"}, "ground_state": {"method": "r²SCAN+U", "program": "dft", "energy_above_hull_meV_per_atom": 0, "band_gap_eV": 2.27, "magnetic_order": "antiferromagnetic"}, "run_times": {"this_property": ["HSE06 single point with band energies (44 atoms, 20 k-points, bands at 10 k-points, spin-polarised): 3.3 min on 32 vCPUs (Intel Xeon)."]}}